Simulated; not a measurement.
{"formula": "AgAuCl4", "space_group": "C2/c", "property": "point defect", "of": {"defect": "Li on Ag's site"}, "method": {"name": "r²SCAN+rVV10 supercell at one k-point, searched from several starting structures in PBEsol, corrected for its size, and set against HSE06's band edges", "program": "VASP 6.6.1, with our DFT code for the band edges and the permittivity, and pydefect 0.10.1 for the correction", "known_error": "This sort of defect wasn't checked systematically, but donors' levels deeper than 0.1 eV were 0.4 eV from measured ones on average, and anion vacancies' 0.6 eV, and localised holes were up to 0.8 eV too deep; formation energies were 0.5 eV off for Schottky and Frenkel pairs, nearly all in halides, and a like calculation of neutral oxygen vacancies was 0.8 eV off."}, "notes": ["Charges from +2 to −2 were calculated, in a supercell of 60 atoms whose images lie 11.8 Å apart. There, at one mean-value k-point, away from Γ, VASP relaxed 15 defect structures with PBEsol, and then, with r²SCAN+rVV10, the best at each charge that the defect held. A relaxation stops, often at its first step in the second functional, once it is predicted to gain under 4 meV more in the first or 8 meV in the second, and that gain is counted. One that runs out of steps may have up to 50 meV left. The size correction (after Kumagai and Oba) uses a static permittivity of 5.8 to 8.4 by axis.", "An electron that might trap itself beside it wasn't sought. Only the nearest neighbours are listed, so longer bonds may be left out.", "The remaining notes are on the crystal's structure and ground state.", "r²SCAN+rVV10 puts Cu's and Ag's filled d levels too high, so such a compound's gap is typically 1 to 2 eV too narrow, and can close."], "caution": "Some of these results are doubtful; see the notes after them.", "values": {"host_band_gap_eV": 1.77, "stable_charges": [1, 0], "transition_levels": [{"charges": "+1/0", "above_valence_band_eV": 0.23, "below_conduction_band_eV": 1.55, "kind": "hole localised at the defect"}], "formation_energy_with_fermi_level_at_valence_band_top_eV": {"+1": -0.14, "0": 0.09}, "formation_energy_with_fermi_level_in_mid_gap_eV": 0.09, "growth_for_these_energies": {"chemical_potentials_from_elements_at_0_K_eV": {"Li": -3.55, "Ag": -0.65}, "in_equilibrium_with": ["elemental Au", "solid AgCl from the Materials Project", "solid LiCl from the Materials Project"]}, "unpaired_electrons": {"+1": 1, "0": 0}, "capture_of_a_carrier": {"charge_before": 1, "captures": "electron", "zero_phonon_line_eV": 1.55, "relaxation_energy_eV": 0.4, "mean_phonon_energy_meV": 21, "huang_rhys_factor": 18.8, "classical_barrier_to_nonradiative_capture_eV": 0.83, "emission_peak_if_radiative_eV": 1.15, "emission_width_at_300_K_eV": 0.35}}, "structure": {"cell": {"a": 12.405, "b": 4.024, "c": 13.041, "beta": 117.84}, "sites": [["Ag", "4e", 0, 0.4836, 0.25], ["Au", "4a", 0, 0, 0], ["Cl", "8f", 0.1206, 0.016, 0.4087], ["Cl", "8f", 0.1404, 0.3197, 0.6502]], "relaxed_in": "r²SCAN+rVV10", "starting_structure": "a measured one from the Crystallography Open Database"}, "ground_state": {"method": "r²SCAN+rVV10", "program": "our DFT code", "energy_above_hull_meV_per_atom": 0, "magnetic_order": "none"}, "notes_on_the_results": {"notes": ["Aligned by the mean electrostatic potential, HSE06's valence-band top lies 0.74 eV below r²SCAN+rVV10's, and its conduction-band bottom 0.36 eV above r²SCAN+rVV10's, whose gap is 0.67 eV with the supercell's settings. These values leave out spin–orbit coupling, which widens the ground state's gap by 0.03 eV. Unless it is said below, a deep level stays put while those edges move, so its depth changes by that edge's shift.", "At the level (+1/0) the hole is localised on a single Ag (one with 6 Cl neighbours). Its energy is taken from the orbital that it empties, in the distorted cell with that orbital filled, since r²SCAN would spread it out, and moves with the valence-band top from r²SCAN to HSE06.", "At a charge of 0, it has 6 Cl at 2.63 to 2.66 Å, where Ag had 6 Cl at 2.68 to 2.87 Å. At a charge of +1 the defect has the localised hole. 57% of its orbital is on one Ag, with 36% in all on four Cl nearby. The Ag's 6 bonds to Cl, of 2.67 to 2.90 Å, change by between −0.34 and +0.10 Å.", "By these energies the crystal can't form from Cl₂ at 1000 K and 1 bar (−1.20 eV for Cl), so the growth that needs the least of that gas is taken, whether or not it is the best.", "At a charge of +1 the defect can capture an electron from the conduction-band bottom, which frees 1.55 eV. The atoms then move, by 5.2 amu^½ Å in mass-weighted distance, and give 0.40 eV to phonons, so the emission peaks at 1.15 eV. Of that relaxation, 0.09 eV is the correction for the cell's size, mostly for the ions' polarisation beyond it. The motion and its forces are only those within the cell. By the forces that set off that motion, the phonons' mean energy is 21 meV, and so the Huang–Rhys factor is 19. That makes the band 0.22 eV wide at half its height in the cold, and 0.35 eV at 300 K. The two states' parabolas cross 0.83 eV up, which is the classical barrier to capture without light. Any error in HSE06's gap passes into these energies. Stiff modes rule the phonons' mean energy, so the Huang–Rhys factor is a lower bound. In our tests in GaN, this method's emission peaks were 0.15 to 0.9 eV too low.", "With the Fermi level less than 0.14 eV above the valence-band top its energy is below zero, so it would form until it had pushed the Fermi level back."]}, "run_times": {"this_property": ["Our DFT code, r²SCAN single point, 2 runs (12 atoms): 18 s (36 k-points) and 40 s (162 k-points) on 4 vCPUs (AMD EPYC).", "Our DFT code, r²SCAN single point with band energies (12 atoms, 108 k-points, bands at 146 k-points): 13 s on 16 vCPUs (AMD EPYC).", "Our DFT code, r²SCAN single point with band energies (12 atoms, 108 k-points, bands at 5 k-points): 27 s on 4 vCPUs (AMD EPYC).", "Our DFT code, HSE06 single point with band energies (12 atoms, 64 k-points, bands at 1 k-point): 3.6 min on 16 vCPUs (Intel Xeon).", "Our DFT code, r²SCAN single point with band energies (12 atoms, 100 k-points, bands at 4 k-points): 12 s on 4 vCPUs (Intel Xeon).", "Our DFT code, r²SCAN DFPT Γ-point phonons, permittivity and Born charges with their ground state (12 atoms, 162 k-points, further k-points of its own for the field's response): 90 s on 16 vCPUs (Intel Xeon).", "pydefect, finite-size charge corrections, 17 runs: 2 to 5 s each on 4 vCPUs, summing to 48 s.", "Its runs, timed or not, include those on the perfect crystal, and any on an element, but not those behind its hull of competing phases."]}}